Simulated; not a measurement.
{"formula": "Rh5PdAl4", "space_group": "P4/mmm", "property": "Bader charges", "method": {"name": "r²SCAN, with Bader's analysis of the density", "program": "our DFT code", "known_error": "In our tests on over 100 crystals, our DFT code's and VASP's mean charges of an element differed by 0.01 e in the median, and by about 0.3 e at most, in perchlorates, where our DFT code's match a calculation with all the electrons."}, "notes": ["Sites are numbered by element in the order of the structure's list, and are given only where an element's atoms differ by 0.05 e or more.", "A Bader charge is not an oxidation state: in a salt it's usually smaller, and in an alloy it also counts how the atoms share the space.", "Our own script averages the atoms' charges, and gives any maximum of the density on a bond between two like atoms of a non-metal or metalloid to those atoms.", "Electrons between the atoms, as in an electride, count as an atom's unless the density has a maximum there."], "values": {"mean_charges_e": {"Rh": -1.68, "Pd": -0.11, "Al": 2.12}, "charges_of_unlike_sites_e": {"Rh1": -2.03, "Rh2": -1.97, "Rh3": -1.21}, "mean_basin_volumes_Å3": {"Rh": 20.0, "Pd": 15.9, "Al": 4.8}}, "structure": {"cell": {"a": 2.946, "c": 15.564}, "sites": [["Rh", "1a", 0, 0, 0], ["Rh", "2g", 0, 0, 0.191], ["Rh", "2g", 0, 0, 0.3804], ["Pd", "1d", 0.5, 0.5, 0.5], ["Al", "2h", 0.5, 0.5, 0.0973], ["Al", "2h", 0.5, 0.5, 0.2927]], "relaxed_in": "r²SCAN", "starting_structure": "a calculated one from the Alexandria database"}, "ground_state": {"method": "r²SCAN", "program": "our DFT code", "energy_above_hull_meV_per_atom": 33, "magnetic_order": "none"}, "run_times": {"this_property": ["Our DFT code, r²SCAN single point with Bader charges (10 atoms, 676 k-points): 22 s on 4 vCPUs (AMD EPYC)."]}}